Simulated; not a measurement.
{"formula": "CaMgSn", "space_group": "Pnma", "property": "Seebeck coefficient against doping and temperature", "of": {"carriers": "holes"}, "method": {"name": "Boltzmann equation at a constant relaxation time, on r²SCAN's bands with spin–orbit coupling", "program": "The DFT code and BoltzTraP2 26.3.1", "known_error": "In our tests on six undoped semimetals at 300 K, it had the wrong sign in four, and missed the measured coefficients by 9 to 177 μV/K. In later tests with the DFT code on ScAs and WSi₂, whose bands overlap by over 1 eV, it had the right signs, and missed their small coefficients by up to 7 μV/K. Our only test on a doped crystal whose bands overlap by over 0.1 eV in r²SCAN was Cu₃SbSe₄, which is really a semiconductor, and there it missed measured coefficients by up to 340 μV/K. Our checks add no k-points between the lines that a note describes, so a value can occasionally be off by several times what they show, above all where many bands cross near an edge, as in a supercell."}, "notes": ["Each mass is that of one parabolic band with as many holes and the same conductivity or Seebeck coefficient. Those are of the holes alone, and count the undoped crystal's own among them.", "The values without an axis are for grains of all orientations side by side.", "While one sign of carrier conducts, the coefficient depends on how the relaxation time changes with energy, and not on its length. The second set of values has scattering in proportion to the density of states, which in doped crystals missed measurements by more, nearly always falling short, and sometimes had the wrong sign. Among undoped semimetals it had the measured sign in CoSi, NbP, NbAs, TaAs and ScAs, but on r²SCAN's bands not in Fe₂VAl.", "Doping only moves the Fermi level in the static crystal's bands, which is crude at 10²¹ per cm³. Phonon drag and polarons are left out, and whether the crystal can be so doped or so heated isn't calculated."], "caution": "Some of these results are doubtful; see the notes after them.", "structure": {"cell": {"a": 7.869, "b": 4.694, "c": 8.748}, "sites": [["Ca", "4c", 0.019, 0.25, 0.1837], ["Mg", "4c", 0.1435, 0.25, 0.5634], ["Sn", "4c", 0.2663, 0.25, 0.8848]], "relaxed_in": "r²SCAN", "starting_structure": "a measured one from the Crystallography Open Database"}, "values": {"net_doping_per_cm3": [1e+18, 1e+19, 1e+20, 1e+21], "seebeck_coefficient_microvolt_per_K": {"300 K": [-34, -28, 41, 24], "600 K": [-38, -32, 31, 50], "900 K": [-38, -34, 11, 74]}, "seebeck_coefficient_with_scattering_by_density_of_states_microvolt_per_K": {"300 K": [46, 48, 26, -1], "600 K": [41, 42, 39, 1], "900 K": [35, 36, 37, 6]}, "seebeck_coefficient_by_axis_microvolt_per_K": {"a": {"300 K": [34, 35, 38, 20], "600 K": [37, 40, 59, 40], "900 K": [30, 33, 56, 58]}, "b": {"300 K": [-72, -64, 53, 27], "600 K": [-84, -76, 19, 58], "900 K": [-82, -77, -17, 86]}, "c": {"300 K": [-72, -66, 35, 25], "600 K": [-65, -60, 10, 52], "900 K": [-53, -49, -5, 74]}}, "conductivity_over_relaxation_time_1e18_per_ohm_m_s": {"300 K": [6.6, 6.4, 7.3, 42], "600 K": [9.7, 9.6, 10, 41], "900 K": [14, 14, 14, 40]}, "conductivity_over_relaxation_time_by_axis_1e18_per_ohm_m_s": {"a": {"300 K": [7.1, 7.3, 10, 40], "600 K": [9.3, 9.5, 12, 40], "900 K": [13, 13, 14, 38]}, "b": {"300 K": [5.1, 4.9, 5.1, 44], "600 K": [8.9, 8.7, 8.4, 43], "900 K": [15, 15, 14, 43]}, "c": {"300 K": [7.5, 7.1, 6.7, 41], "600 K": [11, 11, 10, 41], "900 K": [15, 15, 15, 40]}}, "undoped_seebeck_coefficient_microvolt_per_K": {"300 K": -34, "600 K": -39, "900 K": -39}, "undoped_seebeck_coefficient_with_scattering_by_density_of_states_microvolt_per_K": {"300 K": 46, "600 K": 41, "900 K": 35}, "undoped_seebeck_coefficient_by_axis_microvolt_per_K": {"a": {"300 K": 34, "600 K": 36, "900 K": 30}, "b": {"300 K": -72, "600 K": -85, "900 K": -83}, "c": {"300 K": -72, "600 K": -66, "900 K": -54}}, "undoped_conductivity_over_relaxation_time_1e18_per_ohm_m_s": {"300 K": 6.6, "600 K": 9.7, "900 K": 14}, "undoped_conductivity_over_relaxation_time_by_axis_1e18_per_ohm_m_s": {"a": {"300 K": 7.1, "600 K": 9.3, "900 K": 13}, "b": {"300 K": 5.1, "600 K": 8.9, "900 K": 15}, "c": {"300 K": 7.5, "600 K": 11, "900 K": 15}}, "undoped_carriers_of_each_sign_per_cm3": {"300 K": 4.9e+19, "600 K": 8.1e+19, "900 K": 1.3e+20}, "fermi_level_below_the_valence_band_top_eV": {"300 K": [0.11, 0.11, 0.18, 0.53], "600 K": [0.13, 0.13, 0.18, 0.52], "900 K": [0.15, 0.15, 0.19, 0.5]}, "conductivity_mass_in_electron_masses": {"300 K": [0.37, 0.37, 0.42, 0.68], "600 K": [0.43, 0.43, 0.46, 0.68], "900 K": [0.49, 0.49, 0.51, 0.7]}, "seebeck_mass_in_electron_masses": {"300 K": [0.36, 0.37, 0.44, 0.81], "600 K": [0.46, 0.46, 0.51, 0.84], "900 K": [0.55, 0.55, 0.58, 0.87]}, "highest_power_factor_over_relaxation_time_1e10_W_per_m_K2_s": {"300 K": 2.8, "600 K": 10, "900 K": 22}, "doping_at_that_power_factor_per_cm3": {"300 K": 2e+20, "600 K": 1e+21, "900 K": 1e+21}, "seebeck_coefficient_at_that_power_factor_microvolt_per_K": {"300 K": 45, "600 K": 50, "900 K": 74}, "overlap_of_these_bands_eV": 0.13}, "ground_state": {"method": "r²SCAN", "program": "dft", "energy_above_hull_meV_per_atom": 0, "magnetic_order": "none"}, "notes_on_the_results": {"notes": ["The undoped crystal's own electrons and holes change the coefficient by 10 μV/K or more up to 10²⁰ per cm³ at 300 K, up to 10²⁰ at 600 K and up to 10²⁰ at 900 K, and the second set's often at heavier doping and lower temperature too. Those values, of which some even have their sign reversed, hang on the overlap, and on giving electrons and holes the same relaxation time. r²SCAN can close a real gap. HSE06 gives these bands no gap.", "The bands have an overlap of 0.13 eV, against an overlap of 0.08 eV without spin–orbit coupling. A narrow gap or an overlap can change much with the method, and these results with it.", "Within 0.3 eV of their top, the valence bands have maxima at a point near k = (0, 0.04, 0) (2 valleys) and at Γ (one valley, 0.17 eV lower). Here k is in the reciprocal axes of the conventional cell. Valleys with a barrier of under 15 meV between them count as one. Where two bands cross, the interpolation can make the crossing look like a valley.", "The sums count the calculated bands' states within 1.2 eV of the band edges, with BoltzTraP2's limit on the Fermi function's argument (fd._FD_XMAX) set to 60. For the second set, our script finds the mean squared velocity at each energy in bins of 0.005 meV, on up to eight randomly shifted k-meshes.", "BoltzTraP2 interpolated the bands from 1,923 k-points that symmetry leaves distinct, and misses further points near the edges by about 1 meV. The crystal's lattice planes lie up to 8.7 Å apart, so each k-point near a band edge was put on a line of 16 across the zone, at right angles to those planes. As a check, the sums were repeated with lines of half as many, and with a Fourier series that is smoother from one line to the next, and on a coarser mesh of the interpolated bands, each time with other random shifts. That changes the given tables of Seebeck coefficients and conductivities by 3% or less, with a coefficient's size taken as at least 86 μV/K and at most 500.", "If the real crystal has a gap, even HSE06 may leave it too narrow or closed, since the structure was relaxed without one, which can move the bonds that set it.", "The undoped values hang on the overlap, and the coefficient above all on the assumption that electrons and holes have the same relaxation time. At 300, 600 and 900 K the two sets disagree even in its sign, so the bands alone don't settle it.", "The highest power factor is sought among the dopings of 10¹⁷ to 10²¹ per cm³ that give the coefficient the carriers' own sign, and leave the Fermi level within 0.5 eV of the overlap. At 600 and 900 K it is still rising at one of those limits. At 300, 600 and 900 K its coefficient is under 100 μV/K in size, so the carriers' own conduction of heat would leave a poor thermoelectric.", "The remaining notes are on the crystal's structure and ground state.", "Learned potentials relaxed some other structures of this formula and put them higher, and DFT didn't calculate them, so one may still be lower.", "The ground state's bands, in r²SCAN, touch or overlap only slightly, and that functional can close a real gap."]}, "run_times": {"this_property": ["r²SCAN+SOC single point with band energies, 10 runs (12 atoms, 168 k-points): from 39 s (bands at 35 k-points) to 3.2 min (bands at 237 k-points) on 16 vCPUs, summing to 17 min.", "BoltzTraP2, band interpolation and Boltzmann transport, 4 runs (12 atoms, 12 bands): from 31 s to 89 s (both of those: 1,923 irreducible k-points) on 4 vCPUs (AMD EPYC), summing to 3.9 min.", "BoltzTraP2, band interpolation and search for valleys (12 atoms, 12 bands, 511 irreducible k-points): 12 s on 4 vCPUs (AMD EPYC).", "Together these used 4.9 vCPU-hours."]}}